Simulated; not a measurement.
{"formula": "HfAu", "space_group": "P4/nmm", "property": "relaxed structure and ground state", "method": {"name": "r²SCAN+rVV10", "program": "dft", "spin_orbit_shift_from": {"band gap": "r²SCAN+rVV10+SOC", "formation energy": "r²SCAN+rVV10+SOC"}, "in_general": "The crystal is relaxed with density functional theory in a plane-wave PAW code, using r²SCAN+rVV10, with spin. That is r²SCAN, a meta-GGA functional, with the nonlocal rVV10 term for dispersion forces. DFT starts from a learned potential's guess (PET-MAD or PET-OMat) where that lies near the starting structure, and from the starting structure too where the guess goes far. A few collinear magnetic orders are tried wherever a moment survives, and the relaxation keeps the starting symmetry unless such an order lowers it. All this is at 0 K, for perfectly ordered crystals, without zero-point energy, spin–orbit coupling or a Hubbard U.", "caveats": ["In tests, the formation energies of hafnium's oxides and nitrides differed by up to 0.07 eV per atom between programs that used the same functional."]}, "structure": {"origin_choice": 2, "cell": {"a": 3.475, "c": 6.303}, "sites": [["Hf", "2c", 0.25, 0.25, 0.1484], ["Au", "2c", 0.25, 0.25, 0.6272]], "relaxed_in": "r²SCAN+rVV10", "starting_structure": "a calculated one from the Materials Project", "before_relaxation": {"space_group": "P4/nmm", "origin_choice": 2, "cell": {"a": 3.484, "c": 6.321}, "sites": [["Hf", "2c", 0.25, 0.25, 0.1484], ["Au", "2c", 0.25, 0.25, 0.6286]]}}, "values": {"volume_Å3_per_atom": 19.03, "density_g_per_cm3": 16.38, "formation_energy_eV_per_atom": -0.59, "cohesive_energy_eV_per_atom": 5.84, "band_gap_eV": 0.0, "formation_energy_with_spin_orbit_eV_per_atom": -0.611, "band_gap_with_spin_orbit_eV": 0.0, "magnetic_order": "none"}, "notes_on_the_results": {"notes": ["Relaxed HfAu: space group P4/nmm, 4 atoms in the primitive cell, 19.03 Å³ per atom, 16.38 g/cm³", "Neighbours: Hf has 6 Au (4 at 2.84, 1 at 3.02 and 1 at 3.29 Å) and 8 Hf (4 at 3.09 and 4 at 3.48 Å). Au has 6 Hf (4 at 2.84, 1 at 3.02 and 1 at 3.29 Å) and 4 Au at 2.93 Å.", "Formation energy: −0.590 eV per atom, from hcp Hf (space group P6_3/mmc) and fcc Au (space group Fm-3m).", "Magnetism: no moments. No lower state came from starting with parallel spins.", "Band gap (r²SCAN+rVV10): none, so it is a metal. The density of states at the Fermi level, averaged over about 0.1 eV, is 0.46 per eV per atom.", "In r²SCAN+rVV10 it is a metal with spin–orbit coupling and without it. The coupling raises the density of states at the Fermi level by 0.01 per eV per atom, to 0.47.", "In r²SCAN+rVV10 the coupling lowers the formation energy by 0.021 eV per atom, to −0.611."]}, "run_times": {"this_calculation": ["r²SCAN+rVV10 single point, 4 runs (4 atoms): from 7 s (128 k-points, spin-polarised) to 13 s (392 k-points, spin-polarised, light settings) on 4 vCPUs (AMD EPYC), summing to 43 s.", "r²SCAN+rVV10 relaxation (4 atoms, 486 k-points, 6 steps): 13 s on 4 vCPUs (AMD EPYC).", "r²SCAN+rVV10 relaxation (4 atoms, 2,744 k-points, 5 steps): 13 s on 16 vCPUs (AMD EPYC).", "r²SCAN+rVV10 single point with band energies (4 atoms, 576 k-points, bands at 270 k-points): 15 s on 4 vCPUs (AMD EPYC).", "r²SCAN+rVV10 single point with density of states (4 atoms, 1,728 k-points): 12 s on 4 vCPUs (AMD EPYC).", "r²SCAN+rVV10+SOC single point with density of states (4 atoms, 1,728 k-points): 12 s on 16 vCPUs (AMD EPYC).", "Together these used 12 vCPU-minutes."]}}